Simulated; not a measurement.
{"formula": "Y6IrCu5", "space_group": "Cmmm", "property": "electric field gradients and quadrupole couplings", "method": {"name": "r²SCAN", "program": "dft", "known_error": "These runs use's own PAW data, which differ from the ground state's."}, "notes": ["The gradients are for atoms at rest. Vzz is the tensor's principal value of largest size. A coupling is the size of eQVzz/h, for the isotope's tabulated quadrupole moment Q (Stone, IAEA, INDC(NDS)-0833, 2021). A site's number counts its element's sites in the structure's order.", "Spin–orbit coupling is left out, which can move the gradients at and beside Ir. In our tests it moved some heavy elements' by next to nothing, and Bi's in Bi₂Se₃ by over half."], "caution": "Some of these results are doubtful; see the notes after them.", "values": {"sites": {"Y1": {"Vzz_1e21_V_per_m2": 2.7, "asymmetry": 0.76}, "Y2": {"Vzz_1e21_V_per_m2": -1.78, "asymmetry": 0.54}, "Ir": {"Vzz_1e21_V_per_m2": -2.35, "asymmetry": 0.27, "Vzz_axis": "along b", "isotope": "191Ir", "quadrupole_coupling_size_MHz": 46.4, "highest_NQR_line_MHz": 23.4}, "Cu1": {"Vzz_1e21_V_per_m2": 0.6, "asymmetry": 0.82, "isotope": "63Cu", "quadrupole_coupling_size_MHz": 3.22, "highest_NQR_line_MHz": 1.78}, "Cu2": {"Vzz_1e21_V_per_m2": null}, "Cu3": {"Vzz_1e21_V_per_m2": 0.31, "asymmetry": 0.18, "isotope": "63Cu", "quadrupole_coupling_size_MHz": 1.65, "highest_NQR_line_MHz": 0.827}}}, "structure": {"cell": {"a": 4.88, "b": 14.674, "c": 6.914}, "sites": [["Y", "4k", 0, 0, 0.2445], ["Y", "8n", 0, 0.3357, 0.2479], ["Ir", "2b", 0.5, 0, 0], ["Cu", "2c", 0.5, 0, 0.5], ["Cu", "4i", 0, 0.1706, 0], ["Cu", "4j", 0, 0.1635, 0.5]], "relaxed_in": "r²SCAN", "starting_structure": "a calculated one from the Alexandria database"}, "ground_state": {"method": "r²SCAN", "program": "dft", "energy_above_hull_meV_per_atom": 21, "magnetic_order": "none"}, "notes_on_the_results": {"notes": ["In 10²¹ V/m², Vzz comes out as −0.2 (asymmetry 0.21) at Cu2. That isn't given as a value, since it changes much with the k-points.", "At Ir, a coarser mesh of k-points changes the gradient by 6%.", "By Löwdin's projections in the DFT code, Ir's d orbitals hold 8.16 electrons, and dxy + dx²−y² − (dxz + dyz)/2 − dz² is +0.02, with z along the axis of Vzz. These counts move charge from anions to cations, so they compare only between sites with like neighbours, and to about 0.03 electron. A positive imbalance makes Vzz more positive, but uneven p orbitals, which aren't counted, often outweigh it.", "The gradient at Ir is less sure than the known error says.", "At Y1, Y2, Cu1 and Cu3, a coarser mesh of k-points may change the gradient by up to a quarter, or by 0.04 × 10²¹ V/m² where it is small.", "Where the asymmetry is near 1, Vzz's sign and axis say little."]}, "run_times": {"this_property": ["r²SCAN single point with electric field gradients (12 atoms, 756 k-points): 3.1 min on 4 vCPUs (Intel Xeon).", "r²SCAN single point with electric field gradients on a coarser k-mesh as a check (12 atoms, 360 k-points): 50 s on 4 vCPUs (Intel Xeon).", "r²SCAN single point (12 atoms, 360 k-points): 17 s on 16 vCPUs (AMD EPYC).", "Together these used 20 vCPU-minutes."]}}